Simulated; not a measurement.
{"material": "amorphous SiO₂/largely crystalline HfO₂ with an oxide layer of 75% Sc and 25% Ti", "family": "dipole layers between amorphous silica and largely crystalline hafnia", "design": {"dopant": "Ti", "codopant": "Sc", "share": 75}, "added_cations_1e14_per_cm2": {"Sc": 5.44, "Ti": 1.81}, "method": "Learned potentials made this structure. NEP89 quenched the two films, and PET-MAD relaxed them, and then, with every mass set to 25 u, melted the middle of the stack at 5000 K, held it at 3200 K for 4.5 ps, cooled it to 1400 K in 9 ps and then to 100 K, and relaxed it. r²SCAN at 500 eV (PAW, Γ point, dipole correction) then relaxed it for up to 12 steps, towards 0.12 eV/Å. Atoms tagged 0 stayed where the potentials put them, and those tagged 2 moved as one body. The undoped stacks' and crystalline oxides' values were calculated beforehand in the DFT code, with the same PAW files. A threshold shift is the vacuum step of a blank, which is the same stack with a layer of HfO₂, less this stack's.", "check_against_measurements": "This method missed its check: for six elements, differences between mean shifts were 0.32 V off, where 0.25 was allowed and predicting no change gives 0.44. That supports a large change's direction, and not its size. The other quantities are unchecked. Measured with Sc alone, in other stacks: −0.05 V for a whole film of its oxide, with fixed charge taken out (Adachi et al., ECS Transactions 11(4), 157, 2007). Measured with Ti alone, in other stacks: about +0.25 V for 1 nm of its oxide (Maeng et al., Applied Physics Letters 96, 082905, 2010).", "limits": "There is no silicon channel, gate metal or fixed charge, and the layer was put at the interface by hand. The potentials have no explicit long-range electrostatics. PET-MAD's energies favour large dipoles more than r²SCAN's do, so it probably exaggerates differences between layers. The slab's free faces can set its gap. The melt's height is fixed by an assumed volume for each oxide, which the added thickness mostly repeats.", "note": "This is one small glass. Its step scatters from glass to glass by 0.6 to 1.2 V, depending on the layer, so only the mean of many is a prediction. A state's shares are as the DFT code divides it among the atoms, and another division would give other shares.", "zero_of_the_shifts": "The blank only adds HfO₂ to HfO₂, which should shift nothing, yet its vacuum step lies 0.26 ± 0.05 V from that of the stack with no layer, for an unknown cause. So the zero of these shifts is unsure by about that much, and those from the blank were mostly more negative than the measured ones. This layer's mean shift is negative from the blank and positive from the stack with no layer, so the calculation doesn't show which way it moves a threshold.", "threshold_shift_of_all_cells_V": {"mean": -0.134, "standard_error": 0.06, "cells": 128, "mean_from_the_stack_with_no_layer": 0.131}, "r2SCAN": {"vacuum_step_hafnia_less_silica_eV": -0.643, "slab_gap_eV": 2.647, "highest_filled_state_shares": {"O": 0.96, "Si": 0.0, "Hf": 0.04, "Sc": 0.0, "Ti": 0.0}, "lowest_empty_state_shares": {"O": 0.21, "Si": 0.01, "Hf": 0.02, "Sc": 0.03, "Ti": 0.73}, "threshold_shift_V": -0.974, "largest_force_left_eV_per_angstrom": 0.078, "dopants": {"Sc": {"effective_coordination_number": 4.84, "oxygen_bond_angstrom": 2.044, "share_of_its_oxygens_on_Si": 0.46, "share_of_its_oxygens_on_Hf": 0.54}, "Ti": {"effective_coordination_number": 4.41, "oxygen_bond_angstrom": 1.884, "share_of_its_oxygens_on_Si": 0.22, "share_of_its_oxygens_on_Hf": 0.67}}, "Si_O_Si_bridges": 42, "oxygens_on_one_Si": 12, "O_O_bonds": 0}, "structure_from_the_learned_potentials": {"cell_angstrom": [10.5, 10.5, 29.0], "elements": "O O O O Si O Si O O O O O Si O O Si Si Si O Si Si O O O Si O Si O O Si O O O Si O O O O O Si Si O O Si O O O O O Si Si O O O O O O Si Si O Si O O O Si Si O O Si O O Si O O Hf Hf O O O O O O O O O Hf Hf O Hf O Hf Hf Hf Hf O O Hf O Hf O O O O O O O O Hf Hf O Hf Hf Hf O O O Hf O O O O O O Hf O Hf O O O O O O Hf Hf O O O Hf O O O O Hf Hf Sc Sc O O O Sc O O O Ti O O O O Sc Sc Ti O O O Sc", "tags": "101100001101111010111001000011101101111100010001011101000000111001010010112112121122211212111222212212111212222211222221211211111212212111122212111111111111111111111", "positions_angstrom": [[7.187, 6.402, 12.628], [8.443, 6.073, 7.894], [3.352, 3.659, 12.534], [5.705, 4.601, 11.82], [9.724, 2.888, 8.375], [2.887, 0.908, 8.08], [4.263, 3.494, 7.047], [10.034, 6.24, 5.884], [0.571, 9.246, 10.304], [1.357, 2.056, 12.855], [4.219, 4.968, 6.381], [7.849, 5.232, 10.3], [3.452, 1.832, 9.334], [3.533, 5.326, 10.516], [3.235, 8.942, 13.218], [7.697, 0.242, 5.905], [1.993, 3.064, 11.806], [8.454, 5.959, 6.261], [5.81, 10.358, 12.173], [3.038, 7.633, 12.26], [4.124, 4.944, 11.98], [3.634, 6.554, 8.242], [2.22, 6.694, 6.078], [9.303, 0.406, 11.606], [1.938, 1.7, 6.993], [7.77, 4.581, 5.67], [6.352, 8.117, 6.164], [4.83, 7.526, 6.02], [7.972, 10.397, 15.651], [6.014, 0.509, 10.739], [9.262, 2.922, 11.91], [3.028, 2.708, 6.291], [8.898, 8.763, 9.033], [9.102, 5.627, 9.342], [8.655, 2.882, 7.188], [9.274, 1.83, 9.48], [7.809, 2.535, 16.436], [4.028, 6.378, 12.843], [2.35, 2.243, 10.45], [8.666, 1.787, 10.955], [7.491, 9.409, 8.548], [9.236, 10.458, 5.461], [0.541, 7.594, 7.979], [10.237, 9.535, 11.686], [6.641, 9.567, 5.432], [3.904, 3.24, 8.64], [10.012, 4.357, 9.01], [6.661, 9.855, 9.825], [6.643, 8.289, 7.747], [4.108, 6.671, 9.796], [7.522, 1.426, 15.314], [5.712, 6.68, 10.171], [7.672, 0.173, 7.539], [9.281, 8.412, 12.259], [0.144, 10.117, 7.746], [0.609, 8.67, 5.578], [5.844, 3.1, 6.876], [0.024, 8.908, 8.827], [0.727, 7.261, 6.378], [7.322, 1.73, 5.353], [0.442, 5.853, 11.702], [1.117, 4.401, 11.474], [3.484, 7.899, 10.691], [1.306, 0.767, 5.821], [0.179, 10.134, 6.116], [6.653, 5.812, 11.201], [0.671, 2.4, 7.794], [10.147, 6.405, 10.363], [3.73, 6.478, 6.645], [7.495, 7.1, 5.618], [4.663, 1.062, 10.051], [7.357, 3.101, 6.259], [10.298, 0.427, 17.753], [9.908, 1.867, 20.044], [7.354, 7.099, 23.219], [3.842, 8.683, 16.842], [3.044, 6.998, 16.276], [8.502, 1.849, 23.647], [4.993, 2.896, 17.57], [8.828, 3.6, 21.834], [9.697, 8.99, 19.915], [7.8, 7.02, 19.133], [3.252, 5.345, 23.645], [0.855, 3.596, 21.641], [0.816, 8.848, 23.6], [0.16, 9.457, 16.467], [7.132, 8.774, 16.607], [8.504, 8.847, 23.647], [0.276, 3.561, 19.525], [6.103, 3.601, 21.634], [5.688, 0.107, 19.501], [6.12, 3.37, 19.343], [5.944, 7.009, 19.492], [7.355, 3.599, 23.221], [3.258, 8.852, 23.643], [6.062, 8.85, 23.588], [4.694, 8.851, 22.114], [7.202, 9.915, 18.418], [9.946, 8.85, 22.125], [3.257, 1.85, 23.643], [7.218, 1.662, 19.507], [3.574, 3.599, 21.826], [8.138, 1.884, 13.899], [9.026, 8.5, 17.224], [4.135, 10.413, 18.116], [3.578, 7.1, 21.834], [2.784, 2.026, 16.36], [4.694, 1.851, 22.114], [7.358, 0.098, 23.22], [0.813, 1.851, 23.602], [9.945, 1.85, 22.126], [2.107, 3.598, 23.224], [8.995, 0.242, 19.215], [0.079, 7.782, 15.037], [8.827, 7.102, 21.829], [6.057, 5.35, 23.591], [2.107, 7.099, 23.225], [6.104, 7.098, 21.632], [0.856, 7.102, 21.64], [10.159, 5.434, 19.898], [3.577, 0.102, 21.827], [1.592, 4.56, 15.995], [3.523, 1.017, 14.1], [2.112, 0.099, 23.226], [5.548, 7.723, 17.61], [9.719, 7.188, 18.816], [1.869, 3.036, 18.589], [0.534, 0.683, 15.144], [4.656, 1.896, 19.956], [0.81, 5.354, 23.592], [7.368, 4.482, 18.211], [8.5, 5.352, 23.644], [4.691, 5.349, 22.116], [0.891, 2.79, 16.311], [6.061, 1.852, 23.587], [7.337, 7.519, 15.056], [0.961, 7.947, 17.695], [4.518, 2.718, 15.579], [10.191, 3.166, 14.74], [8.83, 0.099, 21.834], [0.856, 0.098, 21.645], [6.105, 0.098, 21.634], [1.119, 6.468, 16.209], [9.941, 5.352, 22.12], [5.011, 10.236, 13.866], [3.388, 1.835, 18.303], [7.876, 4.929, 15.084], [9.903, 5.661, 12.959], [5.013, 4.427, 14.875], [10.107, 1.399, 13.444], [1.54, 6.975, 12.192], [5.24, 9.191, 15.564], [9.779, 5.856, 17.135], [2.08, 10.447, 14.149], [0.76, 10.016, 12.848], [2.256, 9.571, 15.799], [5.887, 1.352, 15.057], [5.155, 5.211, 19.875], [8.862, 3.964, 13.595], [6.212, 5.921, 14.415], [8.484, 4.28, 16.857], [7.066, 1.749, 10.86], [9.954, 3.338, 17.653], [5.043, 8.767, 20.043], [8.97, 7.296, 13.789]]}, "structure_after_r2SCAN": {"cell_angstrom": [10.5, 10.5, 29.0], "elements": "O O O O Si O Si O O O O O Si O O Si Si Si O Si Si O O O Si O Si O O Si O O O Si O O O O O Si Si O O Si O O O O O Si Si O O O O O O Si Si O Si O O O Si Si O O Si O O Si O O Hf Hf O O O O O O O O O Hf Hf O Hf O Hf Hf Hf Hf O O Hf O Hf O O O O O O O O Hf Hf O Hf Hf Hf O O O Hf O O O O O O Hf O Hf O O O O O O Hf Hf O O O Hf O O O O Hf Hf Sc Sc O O O Sc O O O Ti O O O O Sc Sc Ti O O O Sc", "tags": "101100001101111010111001000011101101111100010001011101000000111001010010112112121122211212111222212212111212222211222221211211111212212111122212111111111111111111111", "positions_angstrom": [[7.025, 6.274, 12.549], [8.443, 6.073, 7.894], [3.165, 3.599, 12.522], [5.537, 4.497, 11.766], [9.724, 2.888, 8.375], [2.887, 0.908, 8.08], [4.263, 3.494, 7.047], [10.034, 6.24, 5.884], [0.503, 9.238, 10.329], [1.116, 1.986, 12.756], [4.219, 4.968, 6.381], [7.723, 5.118, 10.222], [3.396, 1.846, 9.341], [3.389, 5.272, 10.488], [3.026, 8.884, 13.183], [7.697, 0.242, 5.905], [1.802, 3.024, 11.774], [8.454, 5.959, 6.261], [5.712, 10.317, 12.149], [2.87, 7.57, 12.252], [3.959, 4.863, 11.949], [3.634, 6.554, 8.242], [2.22, 6.694, 6.078], [9.125, 0.379, 11.527], [1.938, 1.7, 6.993], [7.77, 4.581, 5.67], [6.352, 8.117, 6.164], [4.83, 7.526, 6.02], [7.574, 10.329, 15.529], [5.922, 0.469, 10.72], [9.068, 2.913, 11.851], [3.028, 2.708, 6.291], [8.893, 8.767, 9.02], [9.026, 5.576, 9.346], [8.655, 2.882, 7.188], [9.238, 1.822, 9.45], [7.396, 2.48, 16.292], [3.887, 6.308, 12.812], [2.247, 2.273, 10.399], [8.53, 1.773, 10.876], [7.491, 9.409, 8.548], [9.236, 10.458, 5.461], [0.541, 7.594, 7.979], [10.036, 9.498, 11.64], [6.641, 9.567, 5.432], [3.904, 3.24, 8.64], [10.012, 4.357, 9.01], [6.608, 9.839, 9.798], [6.643, 8.289, 7.747], [3.998, 6.624, 9.806], [7.162, 1.367, 15.163], [5.598, 6.608, 10.159], [7.672, 0.173, 7.539], [9.045, 8.364, 12.121], [0.144, 10.117, 7.746], [0.609, 8.67, 5.578], [5.844, 3.1, 6.876], [0.024, 8.908, 8.827], [0.727, 7.261, 6.378], [7.322, 1.73, 5.353], [0.261, 5.815, 11.74], [0.945, 4.376, 11.477], [3.343, 7.835, 10.692], [1.306, 0.767, 5.821], [0.179, 10.134, 6.116], [6.517, 5.682, 11.131], [0.671, 2.4, 7.794], [9.998, 6.384, 10.389], [3.73, 6.478, 6.645], [7.495, 7.1, 5.618], [4.546, 1.024, 10.086], [7.357, 3.101, 6.259], [9.8, 0.342, 17.683], [9.339, 1.778, 19.901], [6.773, 6.982, 23.066], [3.431, 8.604, 16.74], [2.565, 6.966, 16.142], [7.92, 1.732, 23.494], [4.558, 2.781, 17.43], [8.247, 3.483, 21.681], [9.152, 8.88, 19.794], [7.281, 6.947, 18.992], [2.67, 5.228, 23.492], [0.273, 3.479, 21.488], [0.234, 8.731, 23.447], [-0.309, 9.411, 16.386], [6.691, 8.698, 16.491], [7.922, 8.73, 23.494], [-0.24, 3.435, 19.395], [5.521, 3.484, 21.482], [5.161, 0.005, 19.374], [5.605, 3.274, 19.211], [5.425, 6.892, 19.345], [6.773, 3.482, 23.068], [2.676, 8.735, 23.491], [5.48, 8.733, 23.436], [4.112, 8.734, 21.961], [6.678, 9.819, 18.291], [9.364, 8.732, 21.972], [2.675, 1.732, 23.49], [6.681, 1.555, 19.386], [2.992, 3.482, 21.673], [7.841, 1.834, 13.78], [8.564, 8.431, 17.118], [3.634, 10.329, 17.978], [2.996, 6.982, 21.681], [2.372, 2.018, 16.18], [4.112, 1.734, 21.961], [6.776, -0.02, 23.068], [0.231, 1.733, 23.449], [9.364, 1.733, 21.973], [1.526, 3.48, 23.071], [8.458, 0.135, 19.103], [-0.362, 7.777, 14.945], [8.245, 6.985, 21.676], [5.475, 5.233, 23.438], [1.526, 6.982, 23.072], [5.522, 6.98, 21.48], [0.274, 6.985, 21.487], [9.607, 5.299, 19.757], [2.995, -0.015, 21.674], [1.156, 4.541, 15.994], [3.221, 0.96, 14.021], [1.53, -0.019, 23.073], [5.102, 7.592, 17.435], [9.213, 7.084, 18.716], [1.339, 2.853, 18.444], [0.158, 0.682, 15.106], [4.121, 1.796, 19.803], [0.228, 5.236, 23.44], [6.859, 4.401, 18.103], [7.918, 5.235, 23.491], [4.109, 5.231, 21.963], [0.476, 2.767, 16.244], [5.48, 1.735, 23.435], [6.917, 7.491, 14.895], [0.463, 7.864, 17.612], [4.147, 2.653, 15.434], [9.882, 3.151, 14.602], [8.248, -0.018, 21.682], [0.274, -0.019, 21.492], [5.523, -0.019, 21.481], [0.653, 6.44, 16.116], [9.36, 5.235, 21.967], [4.7, 10.177, 13.75], [2.918, 1.74, 18.121], [7.5, 4.875, 14.972], [9.69, 5.642, 12.962], [4.668, 4.387, 14.814], [9.829, 1.407, 13.379], [1.377, 6.92, 12.216], [4.822, 9.197, 15.493], [9.275, 5.796, 17.018], [1.742, 10.448, 14.167], [0.473, 9.944, 12.878], [1.82, 9.52, 15.755], [5.541, 1.32, 14.88], [4.608, 5.102, 19.717], [8.531, 3.953, 13.5], [5.867, 5.861, 14.304], [8.017, 4.232, 16.766], [6.936, 1.742, 10.749], [9.474, 3.285, 17.525], [4.494, 8.646, 19.87], [8.607, 7.281, 13.661]]}, "run_times": ["melt and quench of 2 cells with the learned potential PET-MAD, 64 runs (165 atoms): 2,443 to 5,454 s each on 4 vCPUs (AMD EPYC, Intel Xeon).", "r²SCAN relaxation, 128 runs (165 atoms): 82 to 1,142 s each on 16 vCPUs (AMD EPYC, Intel Xeon).", "HSE06 single point, 4 runs (165 atoms): 401 to 666 s each on 16 vCPUs (AMD EPYC)."]}